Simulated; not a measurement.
{"reaction": "PH2(SH) → PH2 + SH", "what": "Loss of SH from (sulfanyl)phosphine as a radical, in the gas", "ligands": {"SH": "sulfanyl"}, "about": "Each species is calculated as one uncharged molecule in vacuum, in its lowest form found, whatever its form in a real solid, liquid or vapour. Molecules are chosen to fill series, and some have never been made.", "series": ["Loss of SH from MH2(SH) as a radical, in the gas", "Loss of X from PH2X as a radical, in the gas", "Loss of SH from P(SH)Z2 as a radical, in the gas"], "method": {"program": "The DFT code, in Gaussian basis sets, with all electrons and scalar relativity (X2C).", "structures": "Shapes, conformers and spins were searched with the learned potential OrbMol-v2. The lowest few of each spin were then relaxed in PBE0-D3(BJ), which also gave the harmonic vibrations. That used x2c-TZVPPall on C and H, and the energies' basis on other atoms.", "energies": "Single points on those structures, each with a search for lower electronic states, in x2c-TZVPPall (quadruple zeta from K on) with added diffuse functions, and with no counterpoise correction. Open shells are unrestricted, and so is a singlet where that lowers it. Each species has the spin that is lowest in ωB97M-V, which is the main method. ωB97M(2) is a double hybrid.", "CCSD(T)": "On restricted Hartree–Fock orbitals, in x2c-TZVPPall, plus MP2's change on going to x2c-QZVPPall with added diffuse functions. Hf to Hg instead have cc-pwCVTZ-PP and cc-pwCVQZ-PP, with core potentials. The valence is correlated, with any shells just under it, and the rest is frozen. It isn't extrapolated to a complete basis.", "thermal_terms": "An ideal gas at 1 bar, of rigid rotors with PBE0-D3(BJ)'s unscaled harmonic vibrations. The entropy of modes under about 100 cm⁻¹ is damped by Grimme's formula. Only one conformer counts, so entropies and free energies of floppy molecules are rough. All the methods share these terms, and the spin–orbit shift.", "charges_and_bond_orders": "Intrinsic charges and spin populations come from the DFT code's own form of intrinsic atomic orbitals, and bond orders are Wiberg–Mayer indices in similar orbitals.", "spin_orbit_coupling": "Only degenerate radicals' first-order lowering is counted, from their PBE0 orbitals, or for a free atom from the DFT code's built-in PBE atom."}, "check_against_measurements": "This reaction counts as unchecked, as the check had too few cases like it. On 36 measured main-group bond enthalpies (nearly all to H, halogens or alkyls, and none of them to Ga or In), ωB97M-V is off by a mean of 10 kJ/mol (3.1%), and passes the marks that were set beforehand.", "check_of_the_search": "Of 139 random reactions that were searched again, with 2.5 times the effort and other random starts, 0 of 263 species and 2 of 32 saddles came out over 4 kJ/mol lower. The largest fall in a barrier was 41 kJ/mol (13%). The reaction enthalpies moved by a mean of 0.1 kJ/mol (0.04%). That leaves out 1 whose repeat hadn't ended.", "products_less_reactants": {"enthalpy_at_298_K_kJ_per_mol": {"ωB97M-V": 282.6, "PBE0-D3(BJ)": 278.5, "r²SCAN-D4": 268.6, "ωB97M(2)": 279.8, "CCSD(T)": 269.8}, "agreement": "The 5 values agree on its sign. They span 14 kJ/mol, or 5% of ωB97M-V's.", "its_parts_kJ_per_mol": {"ωB97M-V electronic energy": 297.7, "spin–orbit shift": -2.3, "PBE0-D3(BJ) zero-point energy": -19.5, "heating to 298 K": 6.8}, "PBE0-D3(BJ)_entropy_at_298_K_J_per_mol_K": 141, "ωB97M-V_Gibbs_energy_at_1_bar_kJ_per_mol": {"298 K": 240, "500 K": 211, "700 K": 183}, "D3(BJ)_dispersion's_part_of_PBE0's_value_kJ_per_mol": 5.2}, "the_broken_bond_in_PBE0-D3(BJ)": {"ligand": "SH", "distances_Å": {"P–S": 2.118}, "bond_order": 1.02, "relaxed_force_constant_N_per_m": 235, "ligand's_intrinsic_charge_e": -0.13, "ligand's_Bader_charge_e": -0.36, "electronic_energy_to_part_the_unrelaxed_fragments_kJ_per_mol": 293, "their_relaxation_afterwards_kJ_per_mol": {"the rest": 0, "the ligand": 0}}, "ceilings_on_the_rate": {"method": "A rough ceiling, as no path was searched: the equilibrium constant, times the rate at which the two products would rejoin if every collision of hard spheres 5 Å across did so, and at most kT/h. A barrier to rejoining, a change of spin or the need to line up makes the real rate lower, perhaps by powers of ten. It's the forward rate alone, in the high-pressure limit, so a small molecule at a reactor's pressure can be far slower, and a surface far faster. The rates aren't checked against measurements, and an error of 10 kJ/mol changes one 8-fold at 300 °C. The methods share their entropies, whose error can be tenfold too, and isn't in the spread.", "200 °C": {"log10_of_the_rate_per_s": {"ωB97M-V": -13.8, "PBE0-D3(BJ)": -13.3, "r²SCAN-D4": -12.3, "ωB97M(2)": -13.5, "CCSD(T)": -12.4}, "spread_across_methods_in_powers_of_ten": 1.5, "in_ωB97M-V": {"set_by": "the products' parting", "ΔH_kJ_per_mol": 284, "log10_of_the_prefactor_of_exp(−ΔH/RT)_per_s": 17.5}}, "300 °C": {"log10_of_the_rate_per_s": {"ωB97M-V": -8.4, "PBE0-D3(BJ)": -8.0, "r²SCAN-D4": -7.1, "ωB97M(2)": -8.1, "CCSD(T)": -7.2}, "spread_across_methods_in_powers_of_ten": 1.3, "in_ωB97M-V": {"set_by": "the products' parting", "ΔH_kJ_per_mol": 284, "log10_of_the_prefactor_of_exp(−ΔH/RT)_per_s": 17.5}}, "400 °C": {"log10_of_the_rate_per_s": {"ωB97M-V": -4.6, "PBE0-D3(BJ)": -4.2, "r²SCAN-D4": -3.5, "ωB97M(2)": -4.3, "CCSD(T)": -3.6}, "spread_across_methods_in_powers_of_ten": 1.1, "in_ωB97M-V": {"set_by": "the products' parting", "ΔH_kJ_per_mol": 283, "log10_of_the_prefactor_of_exp(−ΔH/RT)_per_s": 17.4}}}, "species": [{"species": "PH2(SH)", "name": "(sulfanyl)phosphine", "formula": "H3PS", "spin": "singlet", "starts_relaxed": {"by the learned potential": 24, "by DFT, until clearly higher": 4}, "in_PBE0-D3(BJ)": {"bonds_to_the_centre": [{"ligand": "H", "count": 2, "distances_Å": {"P–H": 1.419}, "bond_order": 0.97, "relaxed_force_constant_N_per_m": 329, "ligand's_intrinsic_charge_e": 0.0}, {"ligand": "SH", "count": 1, "distances_Å": {"P–S": 2.118}, "bond_order": 1.02, "relaxed_force_constant_N_per_m": 235, "ligand's_intrinsic_charge_e": -0.13}], "angles_degrees": {"H–P–H": [93], "H–P–S": [97]}, "centre's_charge_e": {"intrinsic": 0.12, "Bader": 1.38}, "dipole_moment_D": 0.5, "highest_filled_level_eV": -7.5, "orbital_gap_eV": 6.8, "zero_point_energy_kJ_per_mol": 71.0, "entropy_at_298_K_J_per_mol_K": 267, "strongest_harmonic_infrared_bands_[cm⁻¹,km/mol]": [[219, 17], [501, 17], [740, 9], [1134, 22], [2401, 82]], "atoms_Å": "P 0.000 0.000 0.000; H 1.109 0.528 0.710; H -0.484 1.288 -0.345; S 1.009 -0.403 -1.818; H 0.503 -1.639 -1.943"}}, {"species": "PH2", "name": "phosphorus dihydride", "formula": "H2P", "spin": "doublet", "⟨S²⟩_in_ωB97M-V": 0.753, "starts_relaxed": {"by the learned potential": 8, "by DFT, until clearly higher": 3}, "in_PBE0-D3(BJ)": {"bonds_to_the_centre": [{"ligand": "H", "count": 2, "distances_Å": {"P–H": 1.423}, "bond_order": 1.0, "relaxed_force_constant_N_per_m": 329, "ligand's_intrinsic_charge_e": 0.01}], "angles_degrees": {"H–P–H": [91]}, "centre's_charge_e": {"intrinsic": -0.02, "Bader": 1.03}, "centre's_intrinsic_spin_population": 1.05, "dipole_moment_D": 0.58, "highest_filled_level_eV": -7.24, "orbital_gap_eV": 4.13, "zero_point_energy_kJ_per_mol": 35.3, "entropy_at_298_K_J_per_mol_K": 213, "strongest_harmonic_infrared_bands_[cm⁻¹,km/mol]": [[1116, 17], [2388, 48], [2398, 57]], "atoms_Å": "P 0.000 0.000 0.000; H -0.328 -0.285 1.355; H 1.155 -0.830 0.067"}}, {"species": "SH", "name": "sulfanyl radical", "formula": "HS", "smiles": "[SH]", "spin": "doublet", "⟨S²⟩_in_ωB97M-V": 0.753}], "run_times": ["search over shapes, conformers and spins, with the learned potential OrbMol-v2, 3 runs (2 to 5 atoms): 6 to 14 s each on 4 vCPUs (AMD EPYC).", "PBE0-D3(BJ) relaxations and vibrations, in the DFT code, 3 runs (2 to 5 atoms): 5 to 36 s each on 4 vCPUs (AMD EPYC).", "single points in four functionals, with PBE0's charges and bond orders, in the DFT code, 3 runs (2 to 5 atoms): 8 to 23 s each on 4 vCPUs (AMD EPYC).", "CCSD(T) in a triple-zeta basis, and MP2 in a quadruple-zeta one, in the DFT code, 3 runs (2 to 5 atoms): 4 to 12 s each on 4 vCPUs (AMD EPYC, Intel Xeon).", "PBE0-D3(BJ) single points of the two unrelaxed fragments, in the DFT code (3 atoms): 7 s on 4 vCPUs (Intel Xeon)."]}